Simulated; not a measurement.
{"formula": "Y2Ti2O7", "space_group": "Fd-3m", "property": "the electronic and static permittivities, Born charges and optical vibrations at Γ", "method": {"name": "the dielectric response, starting from the crystal as relaxed in r²SCAN+D3", "program": "our DFT code", "run_in": "r²SCAN+D3", "as_run": ["Our DFT code calculated the response to a field and the vibrations at Γ by perturbation theory in r²SCAN+D3, for the relaxed crystal."], "by_quantity": ["birefringence: r²SCAN+D3, of the electrons alone, at long wavelengths; in size", "refractive index: r²SCAN+D3, of the electrons alone, at long wavelengths"], "in_general": "Perturbation theory gives the electronic permittivity and, except in most magnets, the Born charges. Where it can't take the ground state's functional, another stands in. Harmonic vibrations give the ions' part. Against measurements, r²SCAN's electronic permittivity was typically 5% off (HSE06's 2%), at worst 31% high or 66% low, and the top frequency 3%. Across 120 crystals, r²SCAN's static permittivity was typically 4% off below 20, and 21% above. Our DFT code gives the electrons' response and force constants. A repeat uses VASP. Our own scripts take slopes where runs give only forces or Berry phases, impose symmetry and sum rules, find the modes, and apply Gonze and Lee's formulas."}, "notes": ["Our DFT code calculated the response to a field and the vibrations at Γ by perturbation theory in r²SCAN+D3, for the relaxed crystal."], "values": {"electronic_permittivity": 5.38, "static_permittivity": 158.2, "refractive_index": 2.319, "birefringence": 0, "lowest_optical_vibration_at_Γ_in_cm⁻¹": 45, "highest_vibration_at_Γ_without_the_longitudinal_shift_in_cm⁻¹": 793, "highest_vibration_at_Γ_with_the_longitudinal_shift_in_cm⁻¹": 793}, "structure": {"origin_choice": 2, "cell": {"a": 10.067}, "sites": [["Y", "16c", 0, 0, 0], ["Ti", "16d", 0.5, 0.5, 0.5], ["O", "8a", 0.125, 0.125, 0.125], ["O", "48f", 0.4202, 0.125, 0.125]], "relaxed_in": "r²SCAN+D3", "starting_structure": "a measured one from the Crystallography Open Database"}, "notes_on_the_results": {"notes": ["Electronic permittivity ε∞, with the ions held: 5.38. Well below the gap and above the vibrations, the mean gives a refractive index of 2.319.", "Born charges in e, as means over directions: Y +3.92, Ti +6.48, O1 −2.67, O2 −3.02 (principal values −4.80, −2.42 and −1.84).", "Static permittivity, with the ions free and the cell held: 158. Of the 153 that the ions add to the mean, 90.3 comes from the vibration at 72 cm⁻¹ (kinetic energy 78% Ti and 18% Y) and 46.9 from that at 136 cm⁻¹ (61% Y and 38% O). The polar vibrations' mean frequency, weighted by what each adds and taken over inverse squares, is 87 cm⁻¹.", "Optical vibrations at Γ, without the longitudinal shift, run from 45 to 793 cm⁻¹, and number 63. The lowest one's kinetic energy is 76% Y and 24% Ti, and the highest one's 100% O. With the field that a long polar wave brings, the polar vibrations reach 739 cm⁻¹ at most, so the highest frequency is still the 793 of one that isn't polar."]}, "run_times": {"this_calculation": ["Our DFT code, r²SCAN+D3 DFPT Γ-point phonons, permittivity and Born charges with their ground state (22 atoms, 4×4×4 k-mesh, 6×6×6 k-mesh for the field's response in a reduced basis): 5.5 min on 16 vCPUs (AMD EPYC)."]}}